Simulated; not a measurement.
{"formula": "TaMo2O6", "space_group": "P4_2nm", "property": "surface energy and band edges", "of": {"face": "(1 1 0)", "termination": "3 O, with Ta2Mo4O6 at 1.34 Å beneath it as cut"}, "method": {"name": "r²SCAN+U (U = 2.7 eV on Mo) on a slab", "program": "dft"}, "notes": ["Those differ slightly, which adds to the error of any difference between the runs, and can by itself fail a check.", "The cut breaks 6.3 Mo–O (2.01 to 2.09 Å) and 3.2 Ta–O (1.98 Å) bonds per nm², for the two new faces together.", "In the slab, the orbitals that have a U started from the crystal's own filling. The free atoms were slightly shaken. The outer ions' other fillings weren't searched, and one may lie lower.", "The slab is bare and stoichiometric. A learned potential (PET-OMat) chose its cut and starting positions, from which r²SCAN+U relaxed it.", "The values leave out spin–orbit coupling.", "The remaining notes are on the crystal's structure and ground state.", "The gap in r²SCAN+U may be too narrow, but a U on Mo or W can also open a gap in a crystal that is really a metal.", "r²SCAN+U can choose the wrong magnetic order, or give one to a crystal that really has none.", "With a U, an order of the d orbitals can distort a crystal far more than it really does."], "caution": "Some of these results are doubtful; see the notes after them.", "values": {"surface_energy_J_per_m2": null, "ionisation_energy_eV": null, "electron_affinity_eV": null}, "structure": {"cell": {"a": 4.763, "c": 9.396}, "sites": [["Ta", "2a", 0, 0, 0], ["Mo", "2a", 0, 0, 0.3331], ["Mo", "2a", 0, 0, 0.664], ["O", "4c", 0.1898, 0.1898, 0.1588], ["O", "4c", 0.2012, 0.2012, 0.8394], ["O", "4c", 0.2064, 0.2064, 0.4931]], "relaxed_in": "r²SCAN+U (U = 2.7 eV on Mo)", "starting_structure": "a calculated one from the Alexandria database", "slab": {"atoms": 72, "thickness_A": 13.5, "surface_cell": {"a": 6.74, "b": 9.4, "gamma": 90.0}}}, "ground_state": {"method": "r²SCAN+U", "program": "dft", "energy_above_hull_meV_per_atom": 16, "magnetic_order": "antiferromagnetic"}, "notes_on_the_results": {"notes": ["The slab, or the cell that it's set against, may not have kept the crystal's state of spins and orbitals. So its figures are unreliable, and none is given as a value.", "The remaining notes are on the crystal's structure and ground state.", "The crystal's relaxation began in space group P4_2/mnm with 18 atoms in the primitive cell, and didn't keep that symmetry.", "A U works against bonds between atoms of Mo or W, and favours moments in their place. In this crystal, atoms of Mo or W have moments, and their polyhedra share edges or faces. Not all such neighbours really bond. But if these do, their moments, their couplings and the gap may be false, and a form with shorter bonds may be more stable. An oxide may also seem much more stable than it is: of 36 with such moments, the U lowered the energy above the hull in 28, and by over 100 meV per atom in 11."], "on_the_method": {"known_error": "None applies, since it gives no value."}}, "run_times": {"this_property": ["The learned potential PET-OMat, first guess at the structure, which DFT may not use (18 atoms): 8 s on 4 vCPUs (Intel Xeon).", "The learned potential PET-OMat, screening and relaxations of candidate slabs, 4 runs: from 55 s (at most 96 atoms, 1 face) to 4.6 min (at most 96 atoms, 12 faces) on 16 vCPUs, summing to 9.2 min.", "r²SCAN+U relaxation in a fixed cell, 9 runs (spin-polarised): from 82 s (18 atoms, 144 k-points, 8 steps) to 18 min (90 atoms, 15 k-points, cell with vacuum, 13 steps) on 16 vCPUs (AMD EPYC), summing to 72 min.", "r²SCAN+U relaxation in a fixed cell (90 atoms, 32 k-points, spin-polarised, cell with vacuum, 8 steps): 13 min on 32 vCPUs (AMD EPYC).", "r²SCAN+U single point, 13 runs (spin-polarised): from 17 s (18 atoms, 150 k-points) to 14 min (90 atoms, 72 k-points, cell with vacuum) on 16 vCPUs (AMD EPYC), summing to 41 min.", "r²SCAN+U single point, 2 runs (90 atoms, 72 k-points, spin-polarised, cell with vacuum): 15 to 18 min each on 32 vCPUs (AMD EPYC).", "r²SCAN+U single point with band energies, 2 runs (90 atoms, bands at 22 k-points, spin-polarised, cell with vacuum): 6.5 min (18 k-points) and 19 min (72 k-points) on 16 vCPUs (AMD EPYC).", "r²SCAN+U single point with band energies, 2 runs (18 atoms, bands at 1 k-point, spin-polarised): 23 s (75 k-points) and 39 s (108 k-points) on 4 vCPUs (AMD EPYC).", "HSE06 single point with band energies (18 atoms, 75 k-points, bands at 4 k-points, spin-polarised): 2.5 min on 16 vCPUs (AMD EPYC).", "PBEsol+U single point, 2 runs (18 atoms, 18 k-points, spin-polarised): 8 to 14 s each on 4 vCPUs.", "PBEsol+U search for the lowest filling of the orbitals (18 atoms, 18 k-points, spin-polarised, light settings): 63 s on 4 vCPUs (Intel Xeon Platinum 8375C).", "HSE06 single point with band energies (18 atoms, 75 k-points, bands at 5 k-points, spin-polarised): 6.0 min on 16 vCPUs (AMD EPYC).", "HSE06 single point, unfinished (54 atoms, 8 k-points, spin-polarised, cell with vacuum): 20 h on 16 vCPUs (AMD EPYC).", "r²SCAN+U single point (90 atoms, 18 k-points, spin-polarised, cell with vacuum): 23 min on 16 vCPUs (AMD EPYC).", "HSE06 single point (54 atoms, 10 k-points, spin-polarised, cell with vacuum): 2.8 h on 16 vCPUs (AMD EPYC).", "Together these used 437 vCPU-hours.", "These runs were for 4 cuts of its faces together."]}}